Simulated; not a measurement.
{"formula": "CdIn2S4", "space_group": "Fd-3m", "property": "the electronic and static permittivities, Born charges and optical vibrations at Γ", "method": {"name": "the dielectric response, starting from the crystal as relaxed in r²SCAN+D3", "program": "our DFT code", "run_in": "r²SCAN+D3", "as_run": ["Our DFT code calculated the response to a field and the vibrations at Γ by perturbation theory in r²SCAN+D3, for the relaxed crystal. The k-mesh may be coarse for the vibrations. It wasn't refined further, since a small error in their forces would change the static permittivity by under 4%."], "by_quantity": ["birefringence: r²SCAN+D3, of the electrons alone, at long wavelengths; in size", "refractive index: r²SCAN+D3, of the electrons alone, at long wavelengths"], "in_general": "Perturbation theory gives the electronic permittivity and, except in most magnets, the Born charges. Where it can't take the ground state's functional, another stands in. Harmonic vibrations give the ions' part. Against measurements, r²SCAN's electronic permittivity was typically 5% off (HSE06's 2%), at worst 31% high or 66% low, and the top frequency 3%. Across 120 crystals, r²SCAN's static permittivity was typically 4% off below 20, and 21% above. Our DFT code gives the electrons' response and force constants. A repeat uses VASP. Our own scripts take slopes where runs give only forces or Berry phases, impose symmetry and sum rules, find the modes, and apply Gonze and Lee's formulas.", "caveats": ["It is calculated as a normal spinel, with all the Cd on the tetrahedral sites. Real samples can be partly inverted."]}, "caution": "Some of these results are doubtful; see the notes after them.", "values": {"electronic_permittivity": 6.34, "static_permittivity": 12.3, "refractive_index": 2.518, "birefringence": 0, "lowest_optical_vibration_at_Γ_in_cm⁻¹": 54, "highest_vibration_at_Γ_without_the_longitudinal_shift_in_cm⁻¹": 365, "highest_vibration_at_Γ_with_the_longitudinal_shift_in_cm⁻¹": 365}, "structure": {"origin_choice": 2, "cell": {"a": 10.867}, "sites": [["Cd", "8a", 0.125, 0.125, 0.125], ["In", "16d", 0.5, 0.5, 0.5], ["S", "32e", 0.2593, 0.2593, 0.2593]], "relaxed_in": "r²SCAN+D3", "starting_structure": "a measured one from the Crystallography Open Database"}, "notes_on_the_results": {"notes": ["Our DFT code calculated the response to a field and the vibrations at Γ by perturbation theory in r²SCAN+D3, for the relaxed crystal. The k-mesh may be coarse for the vibrations. It wasn't refined further, since a small error in their forces would change the static permittivity by under 4%.", "Electronic permittivity ε∞, with the ions held: 6.34. Well below the gap and above the vibrations, the mean gives a refractive index of 2.518.", "Born charges in e, as means over directions: Cd +2.49, In +3.42 (principal values +2.99, +2.99 and +4.28), S −2.33 (principal values −2.76, −2.12 and −2.12).", "Static permittivity, with the ions free and the cell held: 12.3. Of the 5.95 that the ions add to the mean, 4.80 comes from the vibration at 216 cm⁻¹ (kinetic energy 69% S and 31% In) and 0.62 from that at 305 cm⁻¹ (87% S). The lowest vibration that adds 0.1 or more is at 70 cm⁻¹ (45% Cd, 41% In and 14% S), and adds 0.18. The polar vibrations' mean frequency, weighted by what each adds and taken over inverse squares, is 194 cm⁻¹.", "Optical vibrations at Γ, without the longitudinal shift, in cm⁻¹: 54 (×3), 70* (×3), 83 (×2), 93 (×3), 173* (×3), 176 (×3), 189 (×2), 190, 216* (×3), 230 (×3), 244 (×3), 280 (×2), 305* (×3), 308 (×3), 362, 365. Those marked * are infrared-active. The lowest one's kinetic energy is 86% In and 14% S, and the highest one's 100% S. With the field that a long polar wave brings, the polar vibrations reach 337 cm⁻¹ at most, so the highest frequency is still the 365 of one that isn't polar."]}, "run_times": {"this_calculation": ["Our DFT code, r²SCAN+D3 DFPT Γ-point phonons, permittivity and Born charges with their ground state (14 atoms, 4×4×4 k-mesh, 8×8×8 k-mesh for the field's response in a reduced basis): 3.0 min on 16 vCPUs (AMD EPYC)."]}}